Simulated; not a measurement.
{"formula": "La3MnS6", "space_group": "Cmc2_1", "property": "electric field gradients and quadrupole couplings", "method": {"name": "r²SCAN+rVV10", "program": "dft", "known_error": "In our tests on 74 crystals, none a known magnet or with a U, 83 quadrupole couplings lay typically 10% from the measured ones, but small ones can be far off, and in four salts with nearly degenerate d orbitals Fe's Mössbauer splittings were mostly 1.6 to 3 times too large."}, "notes": ["The gradients are for atoms at rest. Vzz is the tensor's principal value of largest size. A coupling is the size of eQVzz/h, for the isotope's tabulated quadrupole moment Q (Stone, IAEA, INDC(NDS)-0833, 2021). A site's number counts its element's sites in the structure's order.", "The gradients are those of the magnetic state, whose order, uneven filling of the orbitals or slight distortion can give a site a gradient or an asymmetry that the structure's symmetry forbids. Where it makes a site's atoms differ, the largest is given. An NQR line leaves out the hyperfine field of that order, which would split it.", "The remaining notes are on the crystal's structure and ground state.", "Without a U, r²SCAN+rVV10 can turn an insulating sulfide or selenide with moments into a metal, as r²SCAN did GaV₄S₈ in our tests, though most such metals had no gap in HSE06 either.", "r²SCAN+rVV10 can give a metal moments that are too large, or that the real one lacks, and can choose the wrong order."], "caution": "Some of these results are doubtful; see the notes after them.", "structure": {"cell": {"a": 10.924, "b": 13.968, "c": 6.795}, "sites": [["La", "4a", 0, 0.1036, 0], ["La", "8b", 0.1828, 0.4001, 0.0635], ["Mn", "4a", 0, 0.3035, 0.6048], ["S", "4a", 0, 0.2802, 0.2676], ["S", "4a", 0, 0.4603, 0.7443], ["S", "8b", 0.1574, 0.2384, 0.7742], ["S", "8b", 0.1617, 0.0203, 0.2831]], "relaxed_in": "r²SCAN+rVV10", "starting_structure": "a calculated one from the Alexandria database"}, "values": {"sites": {"La1": {"Vzz_1e21_V_per_m2": 2.13, "asymmetry": 0.97, "isotope": "139La", "quadrupole_coupling_size_MHz": 10.6, "highest_NQR_line_MHz": 2.04}, "La2": {"Vzz_1e21_V_per_m2": -7.53, "asymmetry": 0.72, "isotope": "139La", "quadrupole_coupling_size_MHz": 37.5, "highest_NQR_line_MHz": 7.6}, "Mn": {"Vzz_1e21_V_per_m2": -7.27, "asymmetry": 0.64, "Vzz_axis": "at 81° to its shortest bond (to S)", "isotope": "55Mn", "quadrupole_coupling_size_MHz": 58.0, "highest_NQR_line_MHz": 16.3}, "S1": {"Vzz_1e21_V_per_m2": -2.95, "asymmetry": 0.06, "isotope": "33S", "quadrupole_coupling_size_MHz": 4.95, "highest_NQR_line_MHz": 2.47}, "S2": {"Vzz_1e21_V_per_m2": -1.12, "asymmetry": 0.74, "isotope": "33S", "quadrupole_coupling_size_MHz": 1.87, "highest_NQR_line_MHz": 1.02}, "S3": {"Vzz_1e21_V_per_m2": 8.84, "asymmetry": 0.19, "isotope": "33S", "quadrupole_coupling_size_MHz": 14.8, "highest_NQR_line_MHz": 7.46}, "S4": {"Vzz_1e21_V_per_m2": -0.97, "asymmetry": 0.36, "isotope": "33S", "quadrupole_coupling_size_MHz": 1.63, "highest_NQR_line_MHz": 0.831}}}, "ground_state": {"method": "r²SCAN+rVV10", "program": "dft", "energy_above_hull_meV_per_atom": 96, "magnetic_order": "ferromagnetic", "kind_of_order_is_decided_in_this_method": false}, "notes_on_the_results": {"notes": ["By Löwdin's projections, Mn's d orbitals hold 5.36 electrons, and dxy + dx²−y² − (dxz + dyz)/2 − dz² is −0.20, with z along the axis of Vzz. These counts move charge from anions to cations, so they compare only between sites with like neighbours, and to about 0.03 electron. A positive imbalance makes Vzz more positive, but uneven p orbitals, which aren't counted, often outweigh it.", "At La1, La2, S1, S2, S3 and S4, a coarser mesh of k-points may change the gradient by up to a quarter, or by 0.04 × 10²¹ V/m² where it is small.", "Where the asymmetry is near 1, Vzz's sign and axis say little.", "The remaining notes are on the crystal's structure and ground state.", "The magnetic order is undecided, since the lowest states are too close to rank with confidence."]}, "run_times": {"this_property": ["r²SCAN+rVV10 single point with electric field gradients, 2 runs (20 atoms, spin-polarised): 84 s (192 k-points) and 2.6 min (360 k-points) on 16 vCPUs (AMD EPYC).", "r²SCAN+rVV10 single point (20 atoms, 192 k-points, spin-polarised): 2.0 min on 16 vCPUs (AMD EPYC).", "Together these used 97 vCPU-minutes."]}}